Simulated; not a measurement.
{"formula": "C14H17N3O2", "space_group": "P-1", "property": "band gap", "method": {"name": "HSE06, without phonons or spin–orbit coupling, but for the values that name the coupling", "program": "dft", "known_error": ""}, "notes": ["Coordinates of k are in the reciprocal axes of the conventional cell."], "structure": {"cell": {"a": 7.697, "b": 9.656, "c": 9.657, "alpha": 79.53, "beta": 86.8, "gamma": 73.97}, "sites": [["C", "2i", -0.0043, 0.154, 0.0735], ["C", "2i", 0.0757, 0.0599, 0.1937], ["C", "2i", 0.1624, 0.7387, 0.9061], ["C", "2i", 0.1623, 0.8374, 0.6712], ["C", "2i", 0.1712, 0.5576, 0.3811], ["C", "2i", 0.2333, 0.6312, 0.0249], ["C", "2i", 0.2497, 0.9607, 0.1895], ["C", "2i", 0.2672, 0.5531, 0.1385], ["C", "2i", 0.2744, 0.3174, 0.2934], ["C", "2i", 0.3006, 0.4704, 0.2823], ["C", "2i", 0.297, 0.1079, 0.748], ["C", "2i", 0.3372, 0.2927, 0.8895], ["C", "2i", 0.4025, 0.882, 0.2011], ["C", "2i", 0.4116, 0.2086, 0.7699], ["H", "2i", 0.057, 0.15, 0.9708], ["H", "2i", 0.0315, 0.5662, 0.3568], ["H", "2i", 0.139, 0.3247, 0.259], ["H", "2i", 0.1755, 0.9163, 0.4643], ["H", "2i", 0.1885, 0.6675, 0.3698], ["H", "2i", 0.1583, 0.1736, 0.7252], ["H", "2i", 0.2011, 0.5009, 0.489], ["H", "2i", 0.1982, 0.3576, 0.8658], ["H", "2i", 0.2916, 0.2631, 0.4032], ["H", "2i", 0.2988, 0.0249, 0.8417], ["H", "2i", 0.3615, 0.7688, 0.5279], ["H", "2i", 0.3383, 0.2171, 0.9885], ["H", "2i", 0.3493, 0.0535, 0.6588], ["H", "2i", 0.373, 0.253, 0.2279], ["H", "2i", 0.4182, 0.3657, 0.9027], ["H", "2i", 0.4287, 0.6046, 0.7298], ["H", "2i", 0.4561, 0.3868, 0.6542], ["O", "2i", 0.4094, 0.3055, 0.6391], ["O", "2i", 0.4796, 0.4605, 0.3242], ["N", "2i", 0.0017, 0.9372, 0.679], ["N", "2i", 0.2429, 0.7333, 0.7796], ["N", "2i", 0.245, 0.8434, 0.5457]], "relaxed_in": "r²SCAN+rVV10", "starting_structure": "a measured one from the Crystallography Open Database"}, "values": {"band_gap_eV": 3.58, "gap_type": "direct", "valence_top_at": "Γ", "conduction_bottom_at": "Γ", "least_direct_gap_eV": 3.58, "band_gap_with_spin_orbit_eV": 3.58}, "ground_state": {"method": "r²SCAN+rVV10", "program": "dft", "energy_above_hull_meV_per_atom": 254, "band_gap_eV": 2.82, "magnetic_order": "none"}, "notes_on_the_results": {"notes": ["The conduction bands are as low at a point near k = (0.27, 0.12, 0.05), to within 0.01 eV.", "Spin–orbit coupling doesn't change the gap in r²SCAN on this structure, and so is taken not to change HSE06's.", "The remaining notes are on the crystal's structure and ground state.", "Its volume ends 6% smaller than in the measured structure from which it began. The calculation leaves out thermal and zero-point expansion."]}, "run_times": {"this_property": ["HSE06 single point with band energies (72 atoms, 18 k-points, bands at 7 k-points): 54 s on 32 vCPUs (Intel Xeon).", "r²SCAN single point, 2 runs (72 atoms): 17 s (18 k-points) and 37 s (60 k-points) on 16 vCPUs (Intel Xeon).", "r²SCAN single point with band energies, 2 runs (72 atoms, 18 k-points): 19 s (bands at 23 k-points) and 33 s (bands at 95 k-points) on 16 vCPUs (Intel Xeon).", "r²SCAN+SOC single point with band energies (72 atoms, 18 k-points, with a search for the band edges over many further k-points): 43 s on 16 vCPUs (Intel Xeon).", "Together these used 69 vCPU-minutes.", "Of these, the runs added for a study of the band edges with spin–orbit coupling (methods run: r²SCAN, r²SCAN+SOC) used 40 vCPU-minutes.", "A calculation may also rest on runs that weren't added for it."]}}